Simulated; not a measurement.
{"material": "PdIn on 4H-SiC(0001)", "family": "contacts to silicon carbide", "design": {"semiconductor": "4H-SiC", "face": "(0001)", "contact": "PdIn"}, "name": "PdIn on 4H-SiC(0001)", "semiconductor": "4H-SiC", "semiconductor_face": "(0001)", "contact": "PdIn", "contact_structure": "CsCl type", "contact_space_group": "Pm-3m", "spin": "none, so any magnetic order is left out", "terminating_element": null, "segregated_element": null, "method": "Periodic cells of alternating semiconductor and contact, each with two interfaces and its own orientation of the contact, which takes the strain. The learned potential PET-MAD chose each cell's endings and arrangement. Our DFT code then relaxed all but the semiconductor's middle in r²SCAN (PAW, 480 eV). A barrier joins r²SCAN's Fermi level to the bulk's HSE06 band edges through the electrostatic potential in that middle, with spin–orbit coupling in the valence edge. It is the named face's, and the interface energy is the mean of that face's and the opposite one's. The interface energy is against the bulk semiconductor and the strained contact, whose strain energy is the learned potential's, at the chemical potentials given, which are in the middle of any range that is left free, and against the pure element for any added atoms. That with no reservoir has each cell at the potentials that favour it least, of those that the two crystals allow. A relaxation has settled once its forces are under 0.12 eV/Å and the next step promises under 0.03 eV, or once they are under 0.35 eV/Å and two steps have gained under 0.03 eV.", "check_against_measurements": {"summary": "This method failed its comparison with measurements on such contacts. Against 8 published barriers of cleanly laid or reacted contacts on bare 6H-SiC, it was 0.39 eV off (root mean square), and 0.18 eV too high on average. Seven more, on oxygen-covered 3C-SiC, were 0.71 eV too low. Over all 15, the difference between two contacts was 0.51 eV off, which is worse than the 0.41 eV of predicting none, and had the right sign in only 12 of 23 pairs that differ by 0.2 eV or more. Most compounds, and interface energies, are unchecked. The calculated gaps are 0.11 to 0.14 eV under the measured ones in Hara's thesis (Kyoto University). So these values are this method's, and aren't known to be a real contact's.", "properties": {}}, "notes": ["on this polar face the barrier is rough, as the potential's slope in the semiconductor's middle is followed in a straight line to the face", "every interface is clean and at 0 K; the search lets the outer 3 to 4 Å of each crystal mix, which for a reactive metal can take up most or all of the contact, as that may be only 11 Å thick", "the search is short and can miss the lowest arrangement, and the barriers have no image lowering or band bending", "the k-mesh is shifted to leave out the zone's centre, so states at a band's very edge aren't sampled; a negative barrier means that the Fermi level lies in the band, and its size is rough", "VASP supplied the band edges' small steps from the k-mesh to the true extrema, and the spin–orbit shift", "the search could add or remove outer atoms, so the element that meets the contact needn't be the one that usually ends this face"], "electron_barrier_eV": 1.34, "hole_barrier_eV": 1.8, "hse06_band_gap_eV": 3.14, "interface_energy_J_per_m2": 1.64, "interface_energy_with_no_reservoir_J_per_m2": 2.39, "values_are": "means over the cells", "cells_without_a_result": 0, "barrier_standard_error_eV": 0.21, "barrier_standard_error_is": "from these cells' scatter", "chemical_potentials_against_the_elements_eV": {"Si": -0.36, "C": -0.36, "Pd": -0.57, "In": -0.57}, "cells": [{"contact_face": "(111)", "contact_strains_percent": [-0.1, -0.1], "area_angstrom2": 73.7, "formula": "C81In24Pd31Si90", "electron_barrier_eV": 1.13, "hole_barrier_eV": 2.0, "interface_energy_J_per_m2": 1.64, "rough_electron_barrier_at_the_opposite_face_eV": 1.29, "k_mesh": [4, 4, 1], "largest_force_eV_per_angstrom": 0.065, "relaxation_settled": true, "thickest_mixed_layer_angstrom": 0.0, "contact_atoms": 55, "contact_atoms_over_3.6_angstrom_from_the_semiconductors": 33, "structure_from_the_learned_potential": {"lattice_angstrom": [[9.227, 0.0, 0.0], [-4.614, 7.991, 0.0], [-3.017, 2.607, 38.137]], "species": ["In", "In", "In", "In", "Pd", "Pd", "In", "In", "In", "In", "Pd", "Pd", "Pd", "Pd", "Pd", "Pd", "Pd", "Si", "Si", "Si", "Si", "Si", "Si", "Si", "Si", "Si", "C", "C", "C", "C", "C", "C", "C", "C", "C", "Si", "Si", "Si", "Si", "Si", "Si", "Si", "Si", "Si", "C", "C", "C", "C", "C", "C", "C", "C", "C", "Si", "Si", "Si", "Si", "Si", "Si", "Si", "Si", "Si", "C", "C", "C", "C", "C", "C", "C", "C", "C", "Si", "Si", "Si", "Si", "Si", "Si", "Si", "Si", "Si", "C", "C", "C", "C", "C", "C", "C", "C", "C", "Si", "Si", "Si", "Si", "Si", "Si", "Si", "Si", "Si", "C", "C", "C", "C", "C", "C", "C", "C", "C", "Si", "Si", "Si", "Si", "Si", "Si", "Si", "Si", "Si", "C", "C", "C", "C", "C", "C", "C", "C", "C", "Si", "Si", "Si", "Si", "Si", "Si", "Si", "Si", "Si", "C", "C", "C", "C", "C", "C", "C", "C", "C", "Si", "Si", "Si", "Si", "Si", "Si", "Si", "Si", "Si", "C", "C", "C", "C", "C", "C", "C", "C", "C", "Si", "Si", "Si", "Si", "Si", "Si", "Si", "Si", "Si", "C", "C", "C", "C", "C", "C", "C", "C", "C", "Si", "Si", "Si", "Si", "Si", "Si", "Si", "Si", "Si", "Pd", "Pd", "Pd", "Pd", "Pd", "Pd", "Pd", "In", "In", "In", "In", "Pd", "Pd", "Pd", "In", "In", "In", "In", "Pd", "Pd", "Pd", "Pd", "In", "In", "In", "In", "Pd", "Pd", "Pd", "Pd", "In", "In", "In", "In", "Pd", "Pd", "Pd", "Pd"], "cartesian_positions_angstrom": [[-2.438, 5.763, -17.007], [2.305, 5.771, -16.983], [4.478, 1.834, -17.008], [-0.006, 1.737, -16.741], [-0.087, 4.522, -16.26], [6.754, 0.456, -16.228], [-0.159, 7.164, -15.409], [4.644, 6.944, -15.187], [2.397, 3.234, -15.163], [6.731, 3.143, -15.156], [4.594, 4.444, -13.944], [2.018, 6.053, -13.922], [4.524, 1.437, -13.91], [-1.964, 5.837, -13.893], [1.627, 0.976, -13.627], [-0.13, 3.547, -13.624], [7.758, 0.758, -13.619], [1.304, 7.898, -12.384], [0.024, 5.568, -12.383], [-1.314, 7.827, -12.387], [5.685, 5.658, -12.195], [2.982, 4.779, -12.214], [5.143, 2.897, -12.201], [1.623, 2.84, -12.2], [-4.49, 7.819, -12.191], [7.493, 2.636, -12.188], [-0.002, 5.338, -10.451], [-1.524, 7.979, -10.454], [1.523, 7.983, -10.452], [6.12, 5.342, -10.376], [4.642, 2.679, -10.382], [3.068, 5.294, -10.386], [1.519, 2.647, -10.346], [0.001, 0.019, -10.339], [-1.52, 2.649, -10.336], [3.062, 7.091, -9.806], [-1.544, 4.452, -9.803], [3.092, 1.768, -9.807], [-0.0, 7.1, -9.78], [1.513, 4.436, -9.753], [-3.063, 7.12, -9.75], [6.16, 1.754, -9.75], [0.001, 1.772, -9.723], [4.608, 4.439, -9.72], [3.068, 7.096, -7.903], [-1.541, 4.446, -7.901], [3.084, 1.77, -7.904], [-0.0, 7.1, -7.89], [1.525, 4.44, -7.873], [-3.066, 7.11, -7.871], [6.153, 1.761, -7.871], [0.0, 1.774, -7.85], [4.611, 4.438, -7.855], [-1.534, 6.214, -7.243], [1.535, 6.215, -7.244], [4.613, 0.882, -7.243], [6.156, 3.547, -7.244], [3.07, 3.545, -7.244], [4.613, 6.22, -7.244], [-0.01, 3.554, -7.237], [1.547, 0.892, -7.237], [7.69, 0.876, -7.237], [1.539, 6.216, -5.353], [4.613, 0.886, -5.352], [3.073, 3.548, -5.353], [4.613, 6.219, -5.353], [7.69, 0.883, -5.349], [6.154, 3.55, -5.353], [-1.536, 6.214, -5.352], [1.542, 0.889, -5.349], [-0.003, 3.553, -5.349], [3.075, 7.102, -4.72], [6.152, 1.773, -4.724], [4.613, 4.439, -4.727], [-3.075, 7.104, -4.724], [0.0, 1.775, -4.723], [-1.538, 4.439, -4.72], [0.0, 7.102, -4.723], [3.078, 1.775, -4.72], [1.537, 4.439, -4.723], [3.076, 7.103, -2.836], [6.152, 1.776, -2.836], [4.614, 4.44, -2.836], [-3.076, 7.103, -2.836], [0.0, 1.776, -2.836], [-1.538, 4.44, -2.836], [0.0, 7.103, -2.836], [3.076, 1.776, -2.836], [1.538, 4.44, -2.836], [0.0, 0.0, -2.205], [7.69, 2.664, -2.205], [6.152, 5.327, -2.205], [-1.538, 7.991, -2.205], [1.538, 2.664, -2.205], [0.0, 5.327, -2.205], [1.538, 7.991, -2.205], [4.614, 2.664, -2.205], [3.076, 5.327, -2.205], [0.0, 0.0, -0.312], [7.69, 2.664, -0.312], [6.152, 5.327, -0.312], [-1.538, 7.991, -0.312], [1.538, 2.664, -0.312], [0.0, 5.327, -0.312], [1.538, 7.991, -0.312], [4.614, 2.664, -0.312], [3.076, 5.327, -0.312], [3.076, 7.103, 0.312], [6.152, 1.776, 0.312], [4.614, 4.44, 0.312], [-3.076, 7.103, 0.312], [0.0, 1.776, 0.312], [-1.538, 4.44, 0.312], [0.0, 7.103, 0.312], [3.076, 1.776, 0.312], [1.538, 4.44, 0.312], [3.076, 7.103, 2.199], [6.152, 1.776, 2.199], [4.614, 4.44, 2.199], [-3.076, 7.103, 2.199], [0.0, 1.776, 2.199], [-1.538, 4.44, 2.199], [0.0, 7.103, 2.199], [3.076, 1.776, 2.199], [1.538, 4.44, 2.199], [1.538, 6.215, 2.83], [4.614, 0.888, 2.83], [3.076, 3.552, 2.83], [4.614, 6.215, 2.83], [7.69, 0.888, 2.83], [6.152, 3.552, 2.83], [-1.538, 6.215, 2.83], [1.538, 0.888, 2.83], [0.0, 3.552, 2.83], [1.538, 6.215, 4.73], [4.615, 0.89, 4.733], [3.075, 3.554, 4.73], [4.611, 6.214, 4.726], [7.689, 0.889, 4.733], [6.152, 3.551, 4.733], [-1.534, 6.214, 4.726], [1.538, 0.894, 4.726], [0.002, 3.555, 4.73], [3.073, 7.103, 5.347], [6.152, 1.776, 5.358], [4.612, 4.439, 5.348], [-3.075, 7.105, 5.326], [-0.0, 1.781, 5.346], [-1.535, 4.439, 5.347], [0.004, 7.103, 5.346], [3.077, 1.781, 5.346], [1.539, 4.441, 5.354], [-3.074, 7.104, 7.206], [0.005, 7.103, 7.246], [-1.534, 4.438, 7.247], [-0.0, 1.783, 7.245], [3.077, 1.783, 7.245], [4.611, 4.438, 7.248], [3.072, 7.103, 7.246], [6.152, 1.777, 7.263], [1.539, 4.442, 7.262], [-1.542, 7.99, 7.828], [-3.074, 5.335, 7.833], [-4.607, 7.99, 7.827], [1.538, 2.66, 7.87], [3.083, 5.332, 7.873], [-0.005, 5.332, 7.872], [7.689, 2.664, 7.89], [1.538, 7.993, 7.89], [4.615, 2.665, 7.89], [-3.075, 5.35, 9.725], [-1.554, 7.985, 9.718], [-4.597, 7.985, 9.716], [1.536, 2.646, 9.781], [3.093, 5.339, 9.787], [-0.02, 5.338, 9.785], [7.681, 2.66, 9.814], [6.151, 0.007, 9.815], [4.619, 2.661, 9.815], [1.539, 4.444, 10.381], [-3.075, 7.11, 10.383], [3.108, 1.73, 10.425], [-0.026, 7.156, 10.427], [4.676, 4.436, 10.431], [-1.598, 4.434, 10.432], [-0.035, 1.728, 10.425], [3.103, 7.16, 10.428], [6.151, 1.776, 10.502], [1.532, 2.623, 12.095], [3.136, 5.361, 12.111], [-0.043, 5.345, 12.11], [3.741, 0.363, 12.507], [6.153, 4.472, 12.528], [8.546, 0.377, 12.514], [6.143, 1.721, 12.844], [-3.094, 7.034, 13.324], [-0.814, 3.058, 13.482], [3.876, 3.059, 13.459], [1.532, 7.098, 13.523], [-0.887, 5.762, 14.667], [1.533, 1.605, 14.611], [3.922, 5.752, 14.689], [1.513, 4.398, 15.281], [3.917, 0.424, 15.409], [6.142, 4.306, 15.464], [8.368, 0.43, 15.401], [-0.733, 3.075, 16.35], [-3.087, 7.058, 16.193], [3.777, 3.08, 16.286], [1.531, 7.003, 16.42], [1.54, 1.687, 17.3], [-0.812, 5.719, 17.377], [6.136, 1.757, 17.25], [3.88, 5.719, 17.393], [6.19, 4.344, 18.484], [8.396, 0.438, 18.25], [1.523, 4.378, 18.199], [3.917, 0.385, 18.308], [-0.747, 3.054, 19.281], [-3.094, 7.052, 19.117], [3.841, 3.062, 19.155], [1.55, 7.023, 19.287], [3.877, 5.682, 20.21], [6.16, 1.745, 20.149], [-0.825, 5.723, 20.198], [1.562, 1.706, 20.023]]}, "structure_relaxed_in_r2scan": {"lattice_angstrom": [[9.227, 0.0, 0.0], [-4.614, 7.991, 0.0], [-3.007, 2.533, 38.133]], "species": ["In", "In", "In", "In", "Pd", "Pd", "In", "In", "In", "In", "Pd", "Pd", "Pd", "Pd", "Pd", "Pd", "Pd", "Si", "Si", "Si", "Si", "Si", "Si", "Si", "Si", "Si", "C", "C", "C", "C", "C", "C", "C", "C", "C", "Si", "Si", "Si", "Si", "Si", "Si", "Si", "Si", "Si", "C", "C", "C", "C", "C", "C", "C", "C", "C", "Si", "Si", "Si", "Si", "Si", "Si", "Si", "Si", "Si", "C", "C", "C", "C", "C", "C", "C", "C", "C", "Si", "Si", "Si", "Si", "Si", "Si", "Si", "Si", "Si", "C", "C", "C", "C", "C", "C", "C", "C", "C", "Si", "Si", "Si", "Si", "Si", "Si", "Si", "Si", "Si", "C", "C", "C", "C", "C", "C", "C", "C", "C", "Si", "Si", "Si", "Si", "Si", "Si", "Si", "Si", "Si", "C", "C", "C", "C", "C", "C", "C", "C", "C", "Si", "Si", "Si", "Si", "Si", "Si", "Si", "Si", "Si", "C", "C", "C", "C", "C", "C", "C", "C", "C", "Si", "Si", "Si", "Si", "Si", "Si", "Si", "Si", "Si", "C", "C", "C", "C", "C", "C", "C", "C", "C", "Si", "Si", "Si", "Si", "Si", "Si", "Si", "Si", "Si", "C", "C", "C", "C", "C", "C", "C", "C", "C", "Si", "Si", "Si", "Si", "Si", "Si", "Si", "Si", "Si", "Pd", "Pd", "Pd", "Pd", "Pd", "Pd", "Pd", "In", "In", "In", "In", "Pd", "Pd", "Pd", "In", "In", "In", "In", "Pd", "Pd", "Pd", "Pd", "In", "In", "In", "In", "Pd", "Pd", "Pd", "Pd", "In", "In", "In", "In", "Pd", "Pd", "Pd", "Pd"], "cartesian_positions_angstrom": [[-2.465, 5.824, -17.064], [2.26, 5.824, -17.061], [4.441, 1.91, -16.949], [-0.019, 1.774, -16.514], [-0.116, 4.596, -16.294], [6.687, 0.466, -16.272], [-0.184, 7.176, -15.41], [4.617, 6.866, -15.161], [2.391, 3.332, -15.166], [6.704, 3.195, -15.184], [4.6, 4.423, -13.884], [1.983, 6.058, -13.882], [4.543, 1.412, -13.9], [-1.939, 5.812, -13.874], [1.665, 1.002, -13.656], [-0.14, 3.537, -13.639], [7.769, 0.74, -13.64], [1.297, 7.899, -12.377], [0.012, 5.566, -12.37], [-1.318, 7.819, -12.378], [5.699, 5.658, -12.188], [2.987, 4.776, -12.206], [5.156, 2.878, -12.19], [1.618, 2.859, -12.204], [-4.453, 7.823, -12.21], [7.495, 2.619, -12.19], [-0.001, 5.338, -10.445], [-1.52, 7.978, -10.446], [1.525, 7.98, -10.449], [6.123, 5.344, -10.371], [4.651, 2.676, -10.376], [3.072, 5.292, -10.383], [1.522, 2.65, -10.349], [0.013, 0.02, -10.351], [-1.516, 2.641, -10.336], [3.071, 7.093, -9.816], [-1.542, 4.446, -9.806], [3.093, 1.767, -9.812], [0.003, 7.098, -9.776], [1.516, 4.435, -9.752], [-3.059, 7.12, -9.747], [6.166, 1.751, -9.745], [0.006, 1.77, -9.728], [4.613, 4.437, -9.719], [3.073, 7.097, -7.904], [-1.538, 4.443, -7.897], [3.084, 1.77, -7.901], [0.002, 7.1, -7.882], [1.527, 4.438, -7.869], [-3.064, 7.109, -7.865], [6.156, 1.76, -7.864], [0.004, 1.772, -7.848], [4.613, 4.437, -7.852], [-1.532, 6.212, -7.246], [1.539, 6.215, -7.249], [4.613, 0.882, -7.246], [6.158, 3.546, -7.247], [3.071, 3.543, -7.248], [4.614, 6.22, -7.248], [-0.008, 3.55, -7.24], [1.547, 0.892, -7.239], [7.695, 0.876, -7.24], [1.54, 6.215, -5.352], [4.613, 0.885, -5.35], [3.074, 3.547, -5.352], [4.614, 6.217, -5.352], [7.691, 0.881, -5.347], [6.156, 3.548, -5.352], [-1.535, 6.212, -5.35], [1.544, 0.888, -5.346], [-0.003, 3.552, -5.347], [3.076, 7.101, -4.723], [6.153, 1.772, -4.726], [4.614, 4.438, -4.729], [-3.073, 7.103, -4.726], [0.001, 1.774, -4.725], [-1.537, 4.438, -4.723], [0.002, 7.101, -4.725], [3.078, 1.774, -4.722], [1.537, 4.438, -4.726], [3.076, 7.103, -2.836], [6.152, 1.776, -2.836], [4.614, 4.44, -2.836], [-3.076, 7.103, -2.836], [0.0, 1.776, -2.836], [-1.538, 4.44, -2.836], [0.0, 7.103, -2.836], [3.076, 1.776, -2.836], [1.538, 4.44, -2.836], [0.0, 0.0, -2.205], [7.69, 2.664, -2.205], [6.152, 5.327, -2.205], [-1.538, 7.991, -2.205], [1.538, 2.664, -2.205], [0.0, 5.327, -2.205], [1.538, 7.991, -2.205], [4.614, 2.664, -2.205], [3.076, 5.327, -2.205], [0.0, 0.0, -0.312], [7.69, 2.664, -0.312], [6.152, 5.327, -0.312], [-1.538, 7.991, -0.312], [1.538, 2.664, -0.312], [0.0, 5.327, -0.312], [1.538, 7.991, -0.312], [4.614, 2.664, -0.312], [3.076, 5.327, -0.312], [3.076, 7.103, 0.312], [6.152, 1.776, 0.312], [4.614, 4.44, 0.312], [-3.076, 7.103, 0.312], [0.0, 1.776, 0.312], [-1.538, 4.44, 0.312], [0.0, 7.103, 0.312], [3.076, 1.776, 0.312], [1.538, 4.44, 0.312], [3.076, 7.103, 2.199], [6.152, 1.776, 2.199], [4.614, 4.44, 2.199], [-3.076, 7.103, 2.199], [0.0, 1.776, 2.199], [-1.538, 4.44, 2.199], [0.0, 7.103, 2.199], [3.076, 1.776, 2.199], [1.538, 4.44, 2.199], [1.538, 6.215, 2.83], [4.614, 0.888, 2.83], [3.076, 3.552, 2.83], [4.614, 6.215, 2.83], [7.69, 0.888, 2.83], [6.152, 3.552, 2.83], [-1.538, 6.215, 2.83], [1.538, 0.888, 2.83], [0.0, 3.552, 2.83], [1.54, 6.214, 4.726], [4.617, 0.889, 4.728], [3.076, 3.554, 4.727], [4.613, 6.215, 4.722], [7.691, 0.889, 4.729], [6.154, 3.552, 4.729], [-1.532, 6.214, 4.722], [1.54, 0.892, 4.722], [0.004, 3.554, 4.727], [3.075, 7.104, 5.349], [6.154, 1.777, 5.358], [4.614, 4.44, 5.35], [-3.073, 7.103, 5.33], [0.002, 1.78, 5.348], [-1.533, 4.439, 5.35], [0.006, 7.103, 5.348], [3.079, 1.78, 5.347], [1.54, 4.442, 5.358], [-3.072, 7.102, 7.204], [0.009, 7.105, 7.238], [-1.531, 4.438, 7.243], [0.002, 1.782, 7.239], [3.081, 1.783, 7.237], [4.614, 4.44, 7.244], [3.076, 7.106, 7.242], [6.154, 1.778, 7.254], [1.542, 4.443, 7.268], [-1.54, 7.99, 7.832], [-3.072, 5.335, 7.842], [-4.602, 7.99, 7.838], [1.542, 2.654, 7.873], [3.089, 5.338, 7.877], [-0.006, 5.338, 7.873], [7.69, 2.663, 7.893], [1.542, 7.997, 7.896], [4.619, 2.664, 7.892], [-3.069, 5.348, 9.731], [-1.548, 7.985, 9.707], [-4.586, 7.983, 9.716], [1.543, 2.645, 9.773], [3.098, 5.348, 9.787], [-0.015, 5.346, 9.778], [7.684, 2.658, 9.799], [6.157, 0.018, 9.802], [4.628, 2.661, 9.798], [1.542, 4.447, 10.346], [-3.063, 7.11, 10.411], [3.122, 1.726, 10.418], [-0.018, 7.176, 10.426], [4.677, 4.429, 10.416], [-1.589, 4.427, 10.417], [-0.038, 1.726, 10.421], [3.106, 7.18, 10.433], [6.156, 1.781, 10.516], [1.539, 2.639, 12.067], [3.156, 5.36, 12.096], [-0.048, 5.356, 12.084], [3.714, 0.356, 12.539], [6.144, 4.492, 12.537], [8.535, 0.378, 12.554], [6.123, 1.726, 12.87], [-3.108, 7.04, 13.31], [-0.803, 3.067, 13.419], [3.86, 3.063, 13.443], [1.526, 7.072, 13.505], [-0.931, 5.734, 14.664], [1.514, 1.572, 14.572], [3.96, 5.77, 14.68], [1.538, 4.395, 15.38], [3.935, 0.401, 15.37], [6.129, 4.281, 15.486], [8.322, 0.424, 15.376], [-0.72, 3.049, 16.214], [-3.082, 7.071, 16.244], [3.812, 3.012, 16.218], [1.521, 6.971, 16.384], [1.532, 1.727, 17.27], [-0.864, 5.651, 17.386], [6.15, 1.794, 17.315], [3.884, 5.662, 17.387], [6.145, 4.364, 18.762], [8.436, 0.407, 18.116], [1.467, 4.393, 18.298], [3.85, 0.367, 18.166], [-0.795, 3.018, 19.285], [-3.121, 7.055, 19.101], [3.814, 3.037, 19.121], [1.518, 7.071, 19.263], [3.811, 5.674, 20.174], [6.111, 1.778, 20.254], [-0.848, 5.709, 20.199], [1.525, 1.708, 19.978]]}}, {"contact_face": "(111)", "contact_strains_percent": [1.7, 1.7], "area_angstrom2": 57.4, "formula": "C56In18Pd22Si64", "electron_barrier_eV": 1.55, "hole_barrier_eV": 1.59, "interface_energy_J_per_m2": 1.64, "rough_electron_barrier_at_the_opposite_face_eV": 1.4, "k_mesh": [4, 4, 1], "largest_force_eV_per_angstrom": 0.056, "relaxation_settled": true, "thickest_mixed_layer_angstrom": 0.3, "contact_atoms": 40, "contact_atoms_over_3.6_angstrom_from_the_semiconductors": 22, "structure_from_the_learned_potential": {"lattice_angstrom": [[-1.538, 7.991, 0.0], [-6.152, -5.327, 0.0], [1.768, 3.582, 35.51]], "species": ["In", "In", "In", "Pd", "In", "In", "In", "Pd", "Pd", "Pd", "Pd", "Pd", "Si", "Si", "Si", "Si", "Si", "Si", "Si", "C", "C", "C", "C", "C", "C", "C", "Si", "Si", "Si", "Si", "Si", "Si", "Si", "C", "C", "C", "C", "C", "C", "C", "Si", "Si", "Si", "Si", "Si", "Si", "Si", "C", "C", "C", "C", "C", "C", "C", "Si", "Si", "Si", "Si", "Si", "Si", "Si", "C", "C", "C", "C", "C", "C", "C", "Si", "Si", "Si", "Si", "Si", "Si", "Si", "C", "C", "C", "C", "C", "C", "C", "Si", "Si", "Si", "Si", "Si", "Si", "Si", "C", "C", "C", "C", "C", "C", "C", "Si", "Si", "Si", "Si", "Si", "Si", "Si", "C", "C", "C", "C", "C", "C", "C", "Si", "Si", "Si", "Si", "Si", "Si", "Si", "C", "C", "C", "C", "C", "C", "C", "Si", "Si", "Si", "Si", "Si", "Si", "Si", "Pd", "Pd", "Si", "Pd", "Pd", "Pd", "In", "In", "In", "Pd", "Pd", "In", "In", "In", "Pd", "Pd", "Pd", "In", "In", "In", "Pd", "Pd", "Pd", "In", "In", "In", "Pd", "Pd", "Pd"], "cartesian_positions_angstrom": [[-2.536, -0.864, -14.221], [-1.013, 3.512, -14.22], [-5.562, 2.701, -14.264], [-3.068, 1.762, -13.451], [-3.567, 4.679, -12.614], [-0.246, 0.738, -12.553], [-5.357, -0.112, -12.552], [-2.837, -0.344, -11.312], [-1.386, 3.014, -11.317], [-5.005, 2.63, -11.313], [-1.542, 6.206, -11.297], [-4.617, -2.67, -11.041], [-3.077, 1.759, -9.96], [-4.628, -0.711, -9.717], [-6.306, -3.657, -9.716], [-4.446, 4.365, -9.719], [-5.979, 1.251, -9.711], [-1.167, -0.485, -9.703], [-2.074, 4.547, -9.707], [-3.077, 1.773, -7.955], [-6.148, 1.736, -7.879], [-1.508, -0.868, -7.874], [-1.572, 4.452, -7.877], [-4.577, -0.898, -7.845], [-4.639, 4.41, -7.848], [-6.164, -3.517, -7.846], [-6.172, 3.534, -7.261], [-6.156, -1.752, -7.259], [-3.052, -1.787, -7.258], [-3.09, 3.528, -7.24], [-4.588, 0.885, -7.239], [-1.55, 0.91, -7.238], [-1.538, 6.213, -7.221], [-1.547, 0.894, -5.349], [-3.077, 3.539, -5.35], [-6.153, -1.764, -5.36], [-1.538, 6.215, -5.34], [-3.065, -1.78, -5.36], [-4.603, 0.892, -5.35], [-6.16, 3.543, -5.361], [-6.154, -3.548, -4.727], [-1.54, 4.437, -4.719], [-4.609, -0.888, -4.726], [-6.149, 1.774, -4.719], [-1.538, -0.886, -4.719], [-3.076, 1.775, -4.71], [-4.616, 4.434, -4.727], [-6.152, -3.552, -2.836], [-1.538, 4.44, -2.836], [-4.614, -0.888, -2.836], [-6.152, 1.776, -2.836], [-1.538, -0.888, -2.836], [-3.076, 1.776, -2.836], [-4.614, 4.44, -2.836], [-4.614, -2.664, -2.205], [-6.152, 0.0, -2.205], [-3.076, 0.0, -2.205], [-4.614, 2.664, -2.205], [0.0, 0.0, -2.205], [-1.538, 2.664, -2.205], [-3.076, 5.327, -2.205], [-4.614, -2.664, -0.312], [-6.152, 0.0, -0.312], [-3.076, 0.0, -0.312], [-4.614, 2.664, -0.312], [0.0, 0.0, -0.312], [-1.538, 2.664, -0.312], [-3.076, 5.327, -0.312], [-6.152, -3.552, 0.312], [-1.538, 4.44, 0.312], [-4.614, -0.888, 0.312], [-6.152, 1.776, 0.312], [-1.538, -0.888, 0.312], [-3.076, 1.776, 0.312], [-4.614, 4.44, 0.312], [-6.152, -3.552, 2.199], [-1.538, 4.44, 2.199], [-4.614, -0.888, 2.199], [-6.152, 1.776, 2.199], [-1.538, -0.888, 2.199], [-3.076, 1.776, 2.199], [-4.614, 4.44, 2.199], [-1.538, 0.888, 2.83], [-3.076, 3.552, 2.83], [-6.152, -1.776, 2.83], [-1.538, 6.215, 2.83], [-3.076, -1.776, 2.83], [-4.614, 0.888, 2.83], [-6.152, 3.552, 2.83], [-1.536, 0.894, 4.725], [-3.075, 3.553, 4.723], [-6.147, -1.775, 4.729], [-1.541, 6.218, 4.725], [-3.076, -1.77, 4.731], [-4.617, 0.885, 4.73], [-6.148, 3.549, 4.724], [-6.143, -3.554, 5.348], [-1.535, 4.44, 5.342], [-4.614, -0.887, 5.366], [-6.157, 1.773, 5.352], [-1.538, -0.879, 5.351], [-3.079, 1.776, 5.343], [-4.613, 4.443, 5.343], [-4.61, 4.444, 7.23], [-1.537, 4.438, 7.228], [-3.082, 1.779, 7.231], [-6.137, -3.558, 7.238], [-1.536, -0.871, 7.244], [-6.162, 1.771, 7.246], [-4.616, -0.885, 7.277], [-1.53, 2.654, 7.835], [-3.069, 5.339, 7.842], [-4.627, 2.669, 7.853], [-4.604, -2.676, 7.888], [-3.069, 0.016, 7.889], [-6.17, 0.002, 7.894], [-7.687, 2.666, 7.892], [-1.523, 2.632, 9.709], [-3.053, 5.356, 9.723], [-4.649, 2.68, 9.74], [-4.586, -2.685, 9.805], [-3.072, 0.04, 9.812], [-7.688, 2.671, 9.802], [-6.196, -0.01, 9.82], [-4.624, -0.884, 10.358], [-3.106, 1.849, 10.385], [-1.587, 4.364, 10.404], [-4.534, 4.454, 10.415], [-1.551, -0.888, 10.456], [-6.148, -3.528, 10.466], [-6.139, 1.765, 10.488], [-3.036, 3.457, 12.242], [-1.57, 7.918, 12.32], [-4.541, -0.961, 12.641], [-2.307, -1.84, 12.725], [-6.449, -2.522, 12.77], [-5.075, 1.461, 12.819], [-5.706, 4.144, 13.43], [-1.303, 5.409, 13.496], [-2.379, 0.955, 13.447], [-5.163, -0.721, 14.884], [-3.4, 3.735, 14.939], [-2.389, -1.649, 15.55], [-0.829, 2.706, 15.592], [-5.458, 1.904, 15.619], [-1.39, 5.446, 16.46], [-2.887, 0.96, 16.3], [-4.426, -3.43, 16.421], [-4.876, -0.816, 17.528], [-0.291, 0.092, 17.303], [-3.338, 3.595, 17.55], [-2.257, -1.71, 18.437], [-5.371, 1.828, 18.519], [-0.717, 2.683, 18.509], [-1.266, 5.373, 19.287], [-2.804, 0.936, 19.334], [-4.329, -3.503, 19.364], [-4.825, -0.859, 20.231], [-0.235, 0.066, 20.109], [-3.318, 3.587, 20.249]]}, "structure_relaxed_in_r2scan": {"lattice_angstrom": [[-1.538, 7.991, 0.0], [-6.152, -5.327, 0.0], [1.746, 3.582, 35.534]], "species": ["In", "In", "In", "Pd", "In", "In", "In", "Pd", "Pd", "Pd", "Pd", "Pd", "Si", "Si", "Si", "Si", "Si", "Si", "Si", "C", "C", "C", "C", "C", "C", "C", "Si", "Si", "Si", "Si", "Si", "Si", "Si", "C", "C", "C", "C", "C", "C", "C", "Si", "Si", "Si", "Si", "Si", "Si", "Si", "C", "C", "C", "C", "C", "C", "C", "Si", "Si", "Si", "Si", "Si", "Si", "Si", "C", "C", "C", "C", "C", "C", "C", "Si", "Si", "Si", "Si", "Si", "Si", "Si", "C", "C", "C", "C", "C", "C", "C", "Si", "Si", "Si", "Si", "Si", "Si", "Si", "C", "C", "C", "C", "C", "C", "C", "Si", "Si", "Si", "Si", "Si", "Si", "Si", "C", "C", "C", "C", "C", "C", "C", "Si", "Si", "Si", "Si", "Si", "Si", "Si", "C", "C", "C", "C", "C", "C", "C", "Si", "Si", "Si", "Si", "Si", "Si", "Si", "Pd", "Pd", "Si", "Pd", "Pd", "Pd", "In", "In", "In", "Pd", "Pd", "In", "In", "In", "Pd", "Pd", "Pd", "In", "In", "In", "Pd", "Pd", "Pd", "In", "In", "In", "Pd", "Pd", "Pd"], "cartesian_positions_angstrom": [[-2.552, -0.882, -14.212], [-0.966, 3.499, -14.212], [-5.594, 2.716, -14.263], [-3.091, 1.803, -13.499], [-3.541, 4.666, -12.593], [-0.297, 0.726, -12.562], [-5.365, -0.08, -12.552], [-2.843, -0.301, -11.328], [-1.376, 3.006, -11.324], [-5.033, 2.634, -11.328], [-1.536, 6.208, -11.279], [-4.612, -2.65, -11.035], [-3.096, 1.788, -9.951], [-4.614, -0.693, -9.708], [-6.297, -3.658, -9.719], [-4.436, 4.362, -9.717], [-5.974, 1.247, -9.705], [-1.18, -0.487, -9.711], [-2.064, 4.535, -9.705], [-3.076, 1.773, -7.95], [-6.145, 1.733, -7.874], [-1.509, -0.867, -7.878], [-1.571, 4.446, -7.872], [-4.57, -0.9, -7.842], [-4.636, 4.403, -7.848], [-6.161, -3.52, -7.85], [-6.17, 3.532, -7.263], [-6.15, -1.755, -7.263], [-3.051, -1.793, -7.262], [-3.088, 3.525, -7.233], [-4.587, 0.885, -7.233], [-1.55, 0.907, -7.238], [-1.538, 6.211, -7.226], [-1.547, 0.894, -5.345], [-3.077, 3.54, -5.342], [-6.152, -1.764, -5.358], [-1.538, 6.214, -5.34], [-3.062, -1.784, -5.357], [-4.604, 0.891, -5.342], [-6.162, 3.543, -5.358], [-6.154, -3.547, -4.731], [-1.539, 4.438, -4.723], [-4.607, -0.89, -4.731], [-6.151, 1.774, -4.723], [-1.538, -0.888, -4.723], [-3.076, 1.775, -4.713], [-4.617, 4.432, -4.73], [-6.152, -3.552, -2.836], [-1.538, 4.44, -2.836], [-4.614, -0.888, -2.836], [-6.152, 1.776, -2.836], [-1.538, -0.888, -2.836], [-3.076, 1.776, -2.836], [-4.614, 4.44, -2.836], [-4.614, -2.664, -2.205], [-6.152, 0.0, -2.205], [-3.076, 0.0, -2.205], [-4.614, 2.664, -2.205], [0.0, 0.0, -2.205], [-1.538, 2.664, -2.205], [-3.076, 5.327, -2.205], [-4.614, -2.664, -0.312], [-6.152, 0.0, -0.312], [-3.076, 0.0, -0.312], [-4.614, 2.664, -0.312], [0.0, 0.0, -0.312], [-1.538, 2.664, -0.312], [-3.076, 5.327, -0.312], [-6.152, -3.552, 0.312], [-1.538, 4.44, 0.312], [-4.614, -0.888, 0.312], [-6.152, 1.776, 0.312], [-1.538, -0.888, 0.312], [-3.076, 1.776, 0.312], [-4.614, 4.44, 0.312], [-6.152, -3.552, 2.199], [-1.538, 4.44, 2.199], [-4.614, -0.888, 2.199], [-6.152, 1.776, 2.199], [-1.538, -0.888, 2.199], [-3.076, 1.776, 2.199], [-4.614, 4.44, 2.199], [-1.538, 0.888, 2.83], [-3.076, 3.552, 2.83], [-6.152, -1.776, 2.83], [-1.538, 6.215, 2.83], [-3.076, -1.776, 2.83], [-4.614, 0.888, 2.83], [-6.152, 3.552, 2.83], [-1.536, 0.89, 4.723], [-3.074, 3.552, 4.72], [-6.146, -1.777, 4.726], [-1.539, 6.216, 4.723], [-3.074, -1.772, 4.728], [-4.616, 0.886, 4.727], [-6.148, 3.549, 4.722], [-6.145, -3.555, 5.349], [-1.534, 4.438, 5.342], [-4.612, -0.888, 5.363], [-6.154, 1.774, 5.354], [-1.536, -0.882, 5.352], [-3.079, 1.776, 5.345], [-4.611, 4.441, 5.344], [-4.608, 4.443, 7.226], [-1.533, 4.435, 7.222], [-3.08, 1.777, 7.228], [-6.139, -3.559, 7.236], [-1.533, -0.877, 7.243], [-6.157, 1.772, 7.248], [-4.611, -0.887, 7.268], [-1.532, 2.654, 7.838], [-3.064, 5.33, 7.844], [-4.62, 2.672, 7.858], [-4.602, -2.677, 7.886], [-3.066, 0.014, 7.888], [-6.167, -0.001, 7.891], [-7.685, 2.665, 7.893], [-1.528, 2.635, 9.712], [-3.044, 5.336, 9.722], [-4.634, 2.682, 9.749], [-4.586, -2.68, 9.787], [-3.067, 0.029, 9.798], [-7.682, 2.669, 9.816], [-6.18, -0.01, 9.799], [-4.616, -0.887, 10.351], [-3.096, 1.828, 10.4], [-1.561, 4.374, 10.421], [-4.547, 4.464, 10.426], [-1.555, -0.912, 10.443], [-6.152, -3.516, 10.449], [-6.12, 1.76, 10.48], [-3.038, 3.436, 12.276], [-1.578, 7.93, 12.316], [-4.551, -0.954, 12.622], [-2.306, -1.849, 12.703], [-6.441, -2.52, 12.764], [-5.09, 1.456, 12.814], [-5.704, 4.166, 13.419], [-1.298, 5.402, 13.464], [-2.386, 0.928, 13.423], [-5.14, -0.735, 14.878], [-3.442, 3.766, 14.97], [-2.392, -1.632, 15.553], [-0.853, 2.744, 15.611], [-5.479, 1.917, 15.632], [-1.397, 5.47, 16.462], [-2.881, 0.979, 16.211], [-4.473, -3.411, 16.427], [-4.861, -0.804, 17.522], [-0.317, 0.098, 17.305], [-3.336, 3.579, 17.568], [-2.233, -1.738, 18.435], [-5.379, 1.819, 18.531], [-0.749, 2.691, 18.52], [-1.269, 5.368, 19.296], [-2.818, 0.922, 19.337], [-4.337, -3.504, 19.344], [-4.855, -0.886, 20.217], [-0.227, 0.047, 20.122], [-3.323, 3.582, 20.255]]}}], "notes_on_the_results": {"notes": ["the search could add or remove atoms at the chemical potentials given, as if from a reservoir, and the interface energy includes what that gained; had the two crystals been their only source, with pure elements left over, the same cells would give 2.39 J/m², or less if those elements reacted in turn"]}, "run_times": ["structure search with the learned potential PET-MAD, 2 runs (160 to 226 atoms): 1,070 to 1,190 s each on 16 vCPUs (AMD EPYC).", "r²SCAN relaxation in our DFT code, 2 runs (160 to 226 atoms): 83 to 217 s each on 16 vCPUs (AMD EPYC).", "r²SCAN single point in our DFT code (226 atoms): 875 s on 16 vCPUs (AMD EPYC).", "r²SCAN single point in our DFT code (160 atoms): 145 s on 16 vCPUs (AMD EPYC)."]}